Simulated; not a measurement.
{"material": "amorphous Si₉₁Zr₉ oxynitride with 50% N", "nominal_atomic_percent": {"N": 30.77, "O": 30.77, "Si": 35.0, "Zr": 3.46}, "how_its_cells_were_made": "The learned potential PET-MAD-S 1.6 cooled 6 melts of about 101 atoms (starting temperature 3600 to 4100 K) at 79 to 91 K/ps, with its pressure corrected to DFT's, to 45% of their starting temperature, and then to 300 K in a few ps. VASP, in r²SCAN+rVV10 without spin, then relaxed each glass's atoms and volume at 0 K. Springs kept the hot anions from pairing. So fast a quench leaves more disorder than a real glass has, and the composition may really crystallise or unmix.", "cell": "Number 1 of 6. One cell's values scatter about the glass's.", "atoms_in_the_cell": {"N": 32, "O": 32, "Si": 36, "Zr": 4}, "structure": {"method": "A learned potential's quench, last relaxed in r²SCAN+rVV10 by our DFT code.", "cubic_cell_side_angstrom": 10.866, "positions_angstrom": {"N": [[6.87, 0.56, 6.68], [0.1, 3.48, 5.59], [0.14, 1.86, 7.75], [4.99, 9.16, 6.85], [2.19, 8.86, 1.22], [8.41, 2.91, 6.79], [9.67, 5.1, 2.12], [8.86, 0.2, 0.42], [2.68, 3.07, 6.71], [6.76, 5.59, 0.84], [9.31, 0.7, 5.62], [8.84, 1.53, 2.95], [2.14, 8.49, 6.6], [9.27, 6.5, 0.16], [5.34, 2.42, 10.6], [2.45, 1.69, 3.66], [1.34, 5.55, 6.44], [1.83, 0.35, 6.27], [7.92, 6.49, 3.13], [2.69, 4.48, 4.23], [1.11, 10.79, 10.07], [7.08, 4.67, 8.65], [3.02, 7.12, 2.79], [5.35, 2.45, 6.97], [10.77, 1.98, 0.66], [9.76, 6.11, 5.21], [4.51, 4.84, 0.49], [5.21, 5.6, 3.36], [1.17, 9.94, 4.3], [6.18, 8.17, 4.44], [8.75, 2.95, 9.58], [6.9, 6.9, 6.84]], "O": [[7.31, 9.02, 2.0], [9.33, 9.76, 3.66], [3.57, 6.65, 5.36], [6.81, 3.4, 2.13], [0.33, 4.38, 10.69], [7.9, 8.77, 10.41], [10.59, 8.7, 0.02], [0.19, 7.92, 2.87], [4.77, 7.64, 0.72], [2.92, 1.23, 8.51], [0.13, 10.48, 1.89], [4.95, 5.06, 6.98], [1.09, 6.35, 1.04], [5.8, 0.14, 9.23], [1.58, 3.67, 2.06], [9.01, 10.74, 8.31], [9.67, 5.07, 7.64], [3.4, 7.0, 7.92], [2.5, 2.81, 10.75], [4.29, 3.27, 2.47], [6.25, 10.86, 0.81], [9.55, 7.69, 8.62], [10.43, 9.0, 6.31], [3.74, 0.25, 0.01], [3.36, 9.67, 8.79], [6.8, 2.32, 4.61], [4.73, 9.43, 2.63], [6.97, 10.67, 3.97], [5.53, 6.6, 9.3], [3.88, 3.94, 8.92], [7.85, 9.15, 6.35], [8.48, 4.03, 4.15]], "Si": [[9.97, 2.2, 6.37], [1.04, 9.59, 6.03], [5.28, 0.74, 10.64], [10.56, 5.03, 6.24], [3.55, 5.94, 3.93], [2.69, 0.05, 9.65], [1.93, 0.55, 4.59], [2.46, 6.8, 6.56], [1.54, 7.48, 2.05], [3.56, 8.61, 7.6], [3.97, 3.47, 10.45], [5.39, 4.41, 2.01], [2.78, 3.19, 3.07], [5.37, 6.28, 0.01], [9.17, 5.44, 3.75], [8.57, 0.27, 4.11], [10.84, 9.48, 3.23], [1.8, 1.72, 7.36], [3.79, 8.37, 1.8], [6.07, 5.84, 7.92], [0.88, 9.73, 0.46], [9.31, 7.97, 10.18], [6.28, 9.41, 3.2], [6.87, 2.2, 6.26], [8.53, 3.92, 8.17], [6.3, 8.36, 6.18], [6.43, 6.66, 3.79], [8.36, 10.7, 6.86], [1.08, 3.15, 0.62], [8.27, 6.04, 1.48], [9.77, 1.03, 1.55], [7.73, 2.83, 3.39], [7.61, 9.96, 0.64], [10.59, 5.55, 0.75], [1.8, 4.04, 5.64], [4.23, 3.63, 7.37]], "Zr": [[7.07, 3.64, 10.47], [5.05, 0.37, 7.5], [9.08, 7.49, 6.76], [9.97, 1.18, 9.57]]}}, "density": {"method": "The volume that VASP's r²SCAN+rVV10 gave after the learned potential's quench.", "known_error": "It was 4% from the measured density (root mean square) in 45 oxide glasses and dense films.", "g_per_cm3": 3.02}, "thermal_conductivity": {"method": "Calculated by the harmonic theory of Allen and Feldman, in r²SCAN+rVV10 without spin, by our plane-wave PAW DFT code. That relaxed the cell's atoms again at its volume, to 0.003 eV/Å, and found its force constants by perturbation theory, at 500 eV and Γ. They were interpolated to 4×4×4 wavevectors, with the long-ranged forces of the Born charges. A mode's diffusivity sums its couplings to the others by the heat flux, and we gave that sum's delta function a Gaussian's standard deviation of 1.6 meV, which is four spacings of the lower half of the modes. The modes have Bose–Einstein statistics, and the structure is frozen at every temperature. Anharmonicity, the long free paths of sound waves, any electrons' heat and a film's interfaces are left out.", "known_error": "It usually reads low, and it failed its check on films. For about 55 bulk oxide glasses at room temperature, it gave a median 0.8 of the measured value, and 0.65 to 1.1 for eight in ten. About a quarter of those were measured as diffusivities, which we multiplied by our own heat capacities. For 19 oxide and nitride films the median was 0.8 too, but that range was 0.5 to 1.6, and it predicted the changes between one laboratory's films no better than assuming none. In–Zn and In–Ga–Zn oxides read 0.45 to 0.75, and no oxide of Hf or Zr could be checked. Other temperatures are nearly unchecked, and the cold values can be much lower still, as Si₃N₄'s was at 100 K.", "at_300_k_w_per_m_k": 1.05, "along_x_y_and_z_at_300_k_w_per_m_k": [1.16, 1.05, 0.951], "by_temperature_w_per_m_k": {"100 K": 0.436, "150 K": 0.662, "200 K": 0.831, "250 K": 0.957, "300 K": 1.05, "400 K": 1.18, "500 K": 1.27, "600 K": 1.32}}, "dielectric_response": {"method": "Perturbation theory in r²SCAN+rVV10 by our DFT code, on a shifted 2×2×2 mesh, with the ions' part from the harmonic modes at Γ. One soft mode can dominate that part in a cell.", "known_error": "These weren't themselves checked against measurements. In 356 oxide cells both constants were a median 2% above those of a method in VASP, whose static constant erred by about 25% against measured oxides. That one was 1.6 to 1.8 times too high for five of nine films with much La or Zr, and only 0.4 to 0.6 of the four highest measured constants, those of Nb₂O₅, SrTa₂O₆, LaLuO₃ and a bismuth borate.", "electronic_dielectric_constant": 3.42, "static_dielectric_constant": 7.61, "mean_born_charges_e": {"N": -2.32, "O": -1.95, "Si": 3.3, "Zr": 4.43}}, "run_times": ["r²SCAN+rVV10 relaxation, perturbation theory with a field and Allen–Feldman sums in our DFT code (104 atoms): 482 s on 16 vCPUs (AMD EPYC)."]}